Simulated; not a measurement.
{"formula": "Sc2Hf2Sn2C", "space_group": "I4/mmm", "property": "orbital make-up of the electronic states", "method": {"name": "r²SCAN, with Löwdin's projections of the states", "program": "our DFT code", "known_error": "In our tests on 61 crystals, our DFT code and VASP agreed within 0.05 eV on a centre and 1 point on a share nine times in ten, but another choice of orbitals often changes a share by 10 to 60% of itself, and typically moves a centre by 0.1 eV, or by 0.3 for an early metal's d and 0.7 for a metal's p."}, "notes": ["Our DFT code projects the states on free atoms' orbitals, made orthogonal by Löwdin's method, and our own script averages over energy, so counts and shares are approximate.", "A shell's centre is the mean energy of the middle 80% of its filled states, over all its element's atoms, and its marks are the means around their 10% and 90% points. Its count includes its share of the bonds, so a formally empty shell has one too.", "Energies are from the Fermi level, and states are counted down to −17 eV. A shell may have gaps between its marks, so its centre is a mean and needn't be a level. Weight in a distant band can pull a mark far out, and the centre too.", "Densities of states are of both spins, and are converged to about 5%, except beside narrow peaks and in dips. Those at the Fermi level are averaged over about 0.1 eV, so beside a steep edge they take in its tail.", "The rest of the states lies in shells that aren't named, such as most elements' outer s, or in no orbital, as between the atoms. Most metals' empty p shells aren't projected on, so their neighbours' counts and shares take in part of that weight.", "The d shell of Sc is wide enough to take in part of the neighbours' states, so its weight in the filled states and at the Fermi level can be too high.", "These states are calculated without spin–orbit coupling, which would split Hf 5d and Sn 5p."], "caution": "The crystal's structure or ground state is in some doubt; see the notes after the results.", "structure": {"cell": {"a": 4.431, "c": 15.022}, "sites": [["Sc", "4e", 0, 0, 0.1552], ["Hf", "4c", 0, 0.5, 0], ["Sn", "4e", 0, 0, 0.3562], ["C", "2a", 0, 0, 0]], "relaxed_in": "r²SCAN", "starting_structure": "a calculated one from the Alexandria database"}, "values": {"filled_shells": {"Sc 3d": {"electrons_per_atom": 1.7, "centre_eV": -2.03, "lower_mark_eV": -5.9, "upper_mark_eV": -0.2}, "Hf 5d": {"electrons_per_atom": 3.0, "centre_eV": -2.96, "lower_mark_eV": null, "upper_mark_eV": -0.3}, "Sn 5s": {"electrons_per_atom": 1.4, "centre_eV": -7.88, "lower_mark_eV": -8.6, "upper_mark_eV": -5.1}, "Sn 5p": {"electrons_per_atom": 3.2, "centre_eV": -2.51, "lower_mark_eV": -4.4, "upper_mark_eV": -1.5}, "C 2p": {"electrons_per_atom": 3.3, "centre_eV": -3.72, "lower_mark_eV": -5.3, "upper_mark_eV": -2.2}}, "states_at_the_fermi_level_per_eV_per_atom": 0.71, "mean_states_per_eV_per_atom_in_ranges_from_the_fermi_level": {"−1.5 to 0 eV": 0.31, "−0.3 to 0 eV": 0.7, "0 to 0.3 eV": 0.69, "0 to 1.5 eV": 0.8}, "shares_at_the_fermi_level_percent": {"Hf 5d": 45, "Sc 3d": 42, "Sn 5p": 7, "C 2p": 1, "the rest": 4}, "states_at_the_fermi_level_per_eV_per_atom_of_its_element": {"Sc 3d": 1.05, "Hf 5d": 1.12, "Sn 5s": 0.005, "Sn 5p": 0.17, "C 2p": 0.073}}, "ground_state": {"method": "r²SCAN", "program": "our DFT code", "energy_above_hull_meV_per_atom": 80, "magnetic_order": "ferromagnetic", "kind_of_order_is_decided_in_this_method": false}, "notes_on_the_results": {"notes": ["Part of Hf 5d lies far down, among the s bands, which pull its lower mark down to −7.8 eV, so that isn't given as a value.", "Within 1.5 eV of the Fermi level the density of states, per eV and atom and averaged over about 0.1 eV, is highest (1.32) at +1.30 eV. Within 1.5 eV of the Fermi level it is lowest (0.064) at −0.70 eV.", "The remaining notes are on the crystal's structure and ground state.", "DFT often gives a metal weak moments that the real one lacks, so this one's may not be real."]}, "run_times": {"this_property": ["Our DFT code, r²SCAN single point with density of states, 2 runs (7 atoms, 16×16×16 k-mesh for the density of states, spin-polarised): 2.0 min (9×9×9 k-mesh) and 2.4 min (13×13×13 k-mesh) on 16 vCPUs (Intel Xeon)."]}}